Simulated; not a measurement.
{"formula": "HfS2", "space_group": "P-3m1", "property": "a dopant's or impurity's charge states, levels and formation energy", "of": {"defect": "interstitial K"}, "series": ["Guests between the atoms in HfS2 (P-3m1)", "K between the atoms in different crystals"], "results": {"r²SCAN+rVV10": {"method": {"name": "r²SCAN+rVV10 supercell at one k-point, searched from several starting structures in PBEsol, corrected for its size, and set against HSE06's band edges, with the energies of the states that are stable or nearly so from a larger supercell of 108 atoms at four k-points", "program": "VASP 6.6.1 for the supercells and the alignment of the band edges, and our DFT code for the host's permittivities, gap in HSE06 and competing phases, with our own scripts for the search, the relaxations and the size correction", "known_error": "As it's run here, against 10 measured levels of interstitials (all in Si or Ge), this method was 0.08 eV off on average, or 7% of the gap (18% at worst), where guessing mid-gap is 27% off. Any that it didn't find in the gap (2) count as at its edge. That passed our mark. The tests of the method as it's run here weren't blind: the calculation, and our rules for which values count, were refined after results on those cases had been seen, though nothing was fitted to them. Formation energies were checked only for 8 interstitial 3d metals in Si, and were 0.43 eV (16%) from measured ones on average, and mostly too low.", "formation_energies": "They are VASP's, all raised by 0.02 eV, which is our DFT code's difference from it on single points at a charge of +1, each with its own elements. That is because VASP's PAW files here are lighter."}, "values": {"host_band_gap_in_HSE06_eV": 1.85, "stable_charges": [1, 0], "transition_levels": [{"charges": "+1/0", "rests_on": "a hydrogen-like model with r²SCAN's band mass", "above_valence_band_eV": 1.83, "below_conduction_band_eV": 0.02, "kind": "shallow donor"}], "formation_energy_with_fermi_level_at_valence_band_top_eV": {"+1": -0.04, "0": 1.79}, "formation_energy_with_fermi_level_in_mid_gap_eV": 0.89, "growth_for_these_energies": {"favours_the_defect": "most", "chemical_potentials_from_elements_at_0_K_eV": {"K": -1.98}, "in_equilibrium_with": ["solid KHf₂S₄ (structure from our own calculations)"]}}, "bader_charges": {"method": "Bader's partition of r²SCAN+rVV10's density in our DFT code, on VASP's structures and spins, in units of e. They are usually much smaller than formal charges.", "by_the_cell's_charge": {"+1": {"guest": 0.76, "nearest_neighbours": [{"element": "Hf", "count": 2, "mean_charge": 2.24, "in_the_perfect_crystal": 2.25}, {"element": "S", "count": 6, "mean_charge": -1.16, "in_the_perfect_crystal": -1.12}]}}}, "second_code": {"method": "Our DFT code repeated the stable states in r²SCAN+rVV10 as single points on VASP's structures and spins, with its own PAW files and its own energies of the elements. It then searched each for a lower electronic state, with the spin free and the atoms held. The structures, the band edges, any change in a larger supercell and any hydrogen-like estimate are taken from the first calculation, so those aren't checked.", "formation_energy_from_the_elements_in_mid_gap": {"VASP_eV": -1.11, "dft_eV": -1.09, "difference_as_percent": 1.7}, "search_by_charge": {"+1": "It found no state more than 0.05 eV lower."}}}, "HSE06": {"method": {"name": "HSE06 supercell at one k-point, with the atoms relaxed from where r²SCAN+rVV10 left them after a search in PBEsol, and corrected for its size, with r²SCAN+rVV10's changes of energy in a larger supercell of 108 atoms at four k-points", "program": "Our DFT code, after the semilocal runs in VASP 6.6.1, with our own scripts for the search, the relaxations and the size correction", "known_error": "As it's run here, against 9 measured levels of interstitials (all in Si or Ge), this method was 0.13 eV off on average, or 12% of the gap (28% at worst), where guessing mid-gap is 26% off. Any that it didn't find in the gap (2) count as at its edge. That missed our pass mark, since it lacked over a fifth of the levels. It gave no value for 1 more. The tests of the method as it's run here weren't blind: the calculation, and our rules for which values count, were refined after results on those cases had been seen, though nothing was fitted to them."}, "values": {"host_band_gap_eV": 1.86, "stable_charges": [1, 0], "transition_levels": [{"charges": "+1/0", "rests_on": "a hydrogen-like model with r²SCAN's band mass", "above_valence_band_eV": 1.84, "below_conduction_band_eV": 0.02, "kind": "shallow donor"}]}}, "DD-RSH-CAM": {"method": {"name": "DD-RSH-CAM supercell at one k-point, with the atoms relaxed from where r²SCAN+rVV10 left them after a search in PBEsol, and corrected for its size, with r²SCAN+rVV10's changes of energy in a larger supercell of 108 atoms at four k-points", "program": "Our DFT code, after the semilocal runs in VASP 6.6.1, with our own scripts for the search, the relaxations and the size correction", "known_error": "As it's run here, against 9 measured levels of interstitials (all in Si or Ge), this method was 0.23 eV off on average, or 20% of the gap (54% at worst), and mostly too high, where guessing mid-gap is 26% off. Any that it didn't find in the gap (2) count as at its edge. That missed our pass mark, since it lacked over a fifth of the levels. It gave no value for 1 more. The tests of the method as it's run here weren't blind: the calculation, and our rules for which values count, were refined after results on those cases had been seen, though nothing was fitted to them."}, "values": {"host_band_gap_eV": 2.07, "stable_charges": [1, 0], "transition_levels": [{"charges": "+1/0", "rests_on": "a hydrogen-like model with r²SCAN's band mass", "above_valence_band_eV": 2.04, "below_conduction_band_eV": 0.02, "kind": "shallow donor"}]}}}, "agreement": "The functionals r²SCAN+rVV10, HSE06 and DD-RSH-CAM agree that this defect can turn positive (a donor level), and that it is stable at a charge of +1 and 0. A level counts here however deep it is, and needn't dope the crystal. The one level that can be compared is (+1/0): r²SCAN+rVV10, HSE06 and DD-RSH-CAM make it shallow by the same hydrogen-like model, and differ by under 1% of the gap. These results aren't independent: the hybrids start from r²SCAN+rVV10's structures and spins, or from each other's, and try no other charge, and r²SCAN+rVV10 takes HSE06's band edges.", "formation_energy_from_the_elements_in_mid_gap": {"about": "The guest comes from its element at 0 K, and any atom that it replaces returns to its own, so no compound limits their chemical potentials. The Fermi level is in the middle of HSE06's gap, and each method has its own lowest charge there. The elements have r²SCAN's structures and magnetic orders in each method, but for weak moments and moves worth under 0.05 eV, and any change that r²SCAN found in a larger supercell is added in each. Unless it's noted otherwise, the r²SCAN and rev-vdW-DF2 values are VASP's, shifted by our DFT code's difference from it on single points in r²SCAN. The HSE06 value comes from the same code and supercells as its levels, with no dispersion forces. The rev-vdW-DF2 value comes from single points in VASP on r²SCAN's structures and spins, at each charge within 0.5 eV of the lowest in r²SCAN. HSE06's and rev-vdW-DF2's formation energies haven't been checked against measurements.", "r²SCAN+rVV10": {"program": "VASP, shifted towards our DFT code", "charge": 1, "energy_eV": -1.09}, "HSE06": {"program": "our DFT code", "charge": 1, "energy_eV": -0.76, "by_charge_with_fermi_level_at_valence_band_top_eV": {"+1": -1.7}}, "rev-vdW-DF2": {"program": "VASP, shifted towards our DFT code", "charge": 1, "energy_eV": -0.99}, "agreement": {"on_the_sign": "they agree", "spread_eV": 0.33, "spread_as_percent_of_the_mean_size": 35}}, "explaining_quantities": {"about": "These are for the first supercell, and the charges that came out stable, except those whose energy is only an estimate. Each functional relaxes from the last one's structure, and stops once it's predicted to gain under 8 meV more (16 in r²SCAN, after its first step), so distances may be a few hundredths of an Å off its own minimum, or still the last one's. One k-point can split bonds that should be equal, by as much as 6% for a soft centre in a narrow gap, and so a splitting of that size doesn't show a real distortion. A guest's move off its site may be false too. Orbitals are Kohn–Sham ones at the supercell's one k-point, which misses the band edges, and count from that functional's own valence-band top with no correction for the cell's charge, so they aren't transition levels. The nearest atoms needn't all be bonded.", "host_band_edges_on_r²SCAN+rVV10's_structure_with_the_mean_potentials_aligned": {"r²SCAN+rVV10": {"valence_band_top_eV": 0.0, "conduction_band_bottom_eV": 1.35}, "HSE06": {"valence_band_top_eV": -0.3, "conduction_band_bottom_eV": 1.55}}, "host_static_permittivity_in_r²SCAN_principal_values": [5.4, 35.5, 35.5], "r²SCAN+rVV10": {"moments_and_shares": "within VASP's atomic spheres", "by_charge": {"+1": {"nearest_atoms_Å": {"S": [2.77, 2.77, 2.77, 2.77, 2.78, 2.78], "Hf": [3.36, 3.36]}, "largest_move_of_a_host_atom_Å": 0.42, "the_cell's_moment_μB": 0, "highest_filled_orbital": {"eV": -0.19, "percent_on_the_guest": 0}, "lowest_empty_orbital": {"eV": 1.56, "percent_on_the_guest": 1}}}}, "HSE06": {"moments_and_shares": "Hirshfeld's and Voronoi's, in our DFT code", "by_charge": {"+1": {"nearest_atoms_Å": {"S": [2.76, 2.76, 2.76, 2.77, 2.77, 2.77], "Hf": [3.37, 3.37]}, "largest_move_of_a_host_atom_Å": 0.43, "the_cell's_moment_μB": 0, "highest_filled_orbital": {"eV": -0.19, "percent_on_the_guest": 0}, "lowest_empty_orbital": {"eV": 2.1, "percent_on_the_guest": 1}}}}, "DD-RSH-CAM": {"moments_and_shares": "Hirshfeld's and Voronoi's, in our DFT code", "by_charge": {"+1": {"nearest_atoms_Å": {"S": [2.76, 2.76, 2.76, 2.76, 2.77, 2.77], "Hf": [3.38, 3.38]}, "largest_move_of_a_host_atom_Å": 0.44, "the_cell's_moment_μB": 0, "highest_filled_orbital": {"eV": -0.2, "percent_on_the_guest": 0}, "lowest_empty_orbital": {"eV": 2.31, "percent_on_the_guest": 1}}}}}, "structure": {"host": {"relaxed_in": "r²SCAN+rVV10", "relaxed_by": "our DFT code", "cell": {"a": 3.63, "c": 5.88}, "sites": [["Hf", "1a", 0, 0, 0], ["S", "2d", "1/3", "2/3", 0.2446]], "starting_structure": "a calculated one from the Materials Project"}, "defect_in_r²SCAN+rVV10": {"supercell_vectors_Å": [[10.891, 0.0, 0.0], [5.446, 9.432, 0.0], [0.0, 0.0, 11.76]], "the_16_nearest_atoms_from_the_guest_by_charge_Å": {"+1": [["S", -1.82, 1.05, 1.8], ["S", -0.01, 2.1, -1.8], ["S", 1.81, -1.06, -1.8], ["S", 0.01, -2.11, 1.8], ["S", -1.83, -1.06, -1.8], ["S", 1.84, 1.05, 1.8], ["Hf", 0.0, 0.0, 3.36], ["Hf", -0.01, 0.0, -3.36], ["S", 3.59, 2.07, -1.63], ["S", -3.59, -2.08, 1.62], ["S", 0.01, 4.16, 1.62], ["S", -3.61, 2.07, -1.62], ["S", -0.01, -4.17, -1.63], ["S", 3.61, -2.08, 1.63], ["Hf", 1.83, 3.17, -3.11], ["Hf", -1.82, 3.18, 3.11]]}}}, "notes": {"on all the methods": ["Charges from +1 to −1 were calculated, in a supercell of 54 atoms whose images lie 10.9 Å apart. There, at one mean-value k-point, away from Γ, VASP relaxed 33 defect structures with PBEsol, and then, with r²SCAN+rVV10, the best at each charge that the defect held. A relaxation stops, often at its first step in the second functional, once it is predicted to gain under 4 meV more in the first or 8 meV in the second (16 after its first step), and that gain is counted. One that runs out of steps may have up to 50 meV left. The size correction (after Kumagai and Oba) uses a static permittivity of 5 to 36 by axis. Of the structures in PBEsol, 24 began from random places, at a charge of +1, and two of these came to no usable end. An earlier best structure at each such charge was also relaxed further in PBEsol, towards a tolerance of 0.2 meV. Where PBEsol left other forms near the best there, the lowest few were relaxed in r²SCAN+rVV10 too. That stage found no clearly lower state that is counted.", "Only its likeliest places and some random ones were calculated, so a lower one may have been missed.", "A guest that takes a host atom's site, and leaves that atom between the others, can count as this defect too, but the search often misses such forms. The values aren't compared with those of the two as separate defects, which may cost less.", "Only the nearest neighbours are listed, so longer bonds may be left out.", "Every value leaves out spin–orbit coupling, which in r²SCAN+rVV10 hardly changes the host's gap.", "The host was relaxed with its symmetry kept. On a coarser k-mesh that both codes took, VASP's gap with the supercell's PAW files differs from our DFT code's in HSE06 by −0.019 eV (−1.0%), and in DD-RSH-CAM by −0.070 eV (−3.4%). The conduction-band bottom is set by our DFT code's gap, so depths below it from VASP's cells would change by as much against VASP's own.", "DD-RSH-CAM's share of exact exchange comes from the electronic permittivity in r²SCAN, and wasn't made self-consistent. Fitted to the screening in the random-phase approximation on r²SCAN's bands, its inverse range is 1.31 Å⁻¹.", "The search can still miss a lower structure. In 91 settled defects of a random sample, twelve further random starting structures at each charge that they held lowered the least energy at some Fermi level by over 0.1 eV in 11, in r²SCAN's first supercell. The median of those falls was 0.4 eV (17% of the gap), and the largest 1.9 eV. Counting unstable charges too, 27 of 424 states fell by over 0.1 eV. This record's search had one more round than was tested there, and how often that still misses a structure wasn't measured.", "To scale any error here, 0.1 eV is 5.4% of this crystal's gap in HSE06. The tests and other runs of ours that the methods' notes cite mostly used earlier builds of the programs."], "on r²SCAN+rVV10": ["Aligned by the mean electrostatic potential, HSE06's valence-band top lies 0.30 eV below r²SCAN+rVV10's, and its conduction-band bottom 0.20 eV above r²SCAN+rVV10's, whose gap is 1.35 eV with the supercell's settings. Unless it is said below, a deep level stays put while those edges move, so its depth changes by that edge's shift.", "With r²SCAN+rVV10, VASP also relaxed the states that are stable or nearly so in a larger supercell, of 108 atoms whose images lie 13.9 Å apart, and corrected them likewise. That changed their energies by −0.16 eV at +1. In that cell they and the perfect crystal were last relaxed with four k-points in place of one, which by itself changed their energies by up to 0.01 eV. The results include those changes, while the structures are the first cell's. Any other charge takes the change of the nearest one that was repeated. Counting from the valence-band top, the first cell alone gave (+1/0) shallow, about 0.024 eV from the conduction-band bottom by a hydrogen-like model. A still larger cell might move the formation energy by up to as much again, either way.", "The level (+1/0) is shallow: no deeper state of its electron was found by a search that began in PBEsol, and a hydrogen-like model with a calculated band mass of 0.63 free-electron masses binds it by roughly 0.024 eV.", "At a charge of +1, it has 6 S at 2.77 Å and 2 Hf at 3.36 Å.", "From its element at 0 K, whatever else that would form, it costs 1.98 eV less.", "With the Fermi level less than 0.04 eV above the valence-band top its energy is below zero, so it would form until it had pushed the Fermi level back.", "The supercell's shape and volume were held, and the strain around this K reaches its images, so the formation energies may be too high or too low.", "The chemical potentials rest on energies at 0 K in r²SCAN+rVV10, by our DFT code, of the elements, the host and any competing phases, each relaxed within its symmetry and searched for lower magnetic states in small cells. Those phases were picked from lists of known and predicted crystals by earlier calculations and learned potentials' estimates, so one may have been missed. Unmeasured cells that seem to be only the host with a little of the guest weren't counted.", "The potentials depend on a compound of which our lists have no measured structure. If it isn't really so stable, the defect would usually cost less."], "on HSE06": ["Our DFT code then relaxed the perfect cell and two of the defect's structures in HSE06, on the same lattice but without dispersion forces. The perfect cell's atoms moved by up to 0.01 Å, which gained 0.01 eV, and the defect's structures were given the same moves beforehand. The valence-band top and the gap of 1.86 eV are HSE06's by our DFT code for the crystal's own cell, whose atoms were relaxed likewise, but on a k-mesh and with its symmetry kept. That widened the gap by 0.01 eV.", "At each structure's end our DFT code searched for a lower electronic state, with the net spin free. The atoms were held in that search, so it can miss a state that is lower only once they have moved. For the states that count it found none more than 0.03 eV lower.", "With r²SCAN+rVV10, VASP also relaxed the states that are stable or nearly so in a larger supercell, of 108 atoms whose images lie 13.9 Å apart, and corrected them likewise. That changed their energies by −0.16 eV at +1. In that cell they and the perfect crystal were last relaxed with four k-points in place of one, which by itself changed their energies by up to 0.01 eV. HSE06 wasn't run in that cell, and its energies at those charges are given the same changes. Any other charge takes the change of the nearest one that was repeated.", "As the Fermi level rises through the gap, the defect's charge goes from +1 to 0. (+1/0) is shallow: no deeper state of its electron was found, and a hydrogen-like model with a calculated band mass of 0.63 free-electron masses binds it by roughly 0.024 eV. No negative state was found to be stable in the gap.", "Counting from the valence-band top, the study from r²SCAN+rVV10's energies, in HSE06's gap of 1.85 eV on r²SCAN's structure, has (+1/0) shallow, about 0.024 eV from the conduction-band bottom by a hydrogen-like model.", "At a charge of +1, it has 6 S at 2.77 Å.", "In HSE06 some of the charge is in a band at a charge of 0, so that state is left out.", "The defect's own relaxation in HSE06 gained 0.03 eV at +1.", "These further numbers aren't settled. A state at a charge of 0 isn't counted, since some of the charge is in a band. If it is counted, then by HSE06's own states, at +1 and 0, (+1/0) lies 0.13 eV inside the conduction band. The energy of so spread an electron depends on the cell. At its one k-point, the perfect crystal's lowest empty level lies 0.24 eV above the conduction-band bottom, and the electron gains up to 0.11 eV by exchange with itself.", "A shallow level's depth isn't the hybrid's own, since the model takes the mass and permittivity that the study in r²SCAN used."], "on DD-RSH-CAM": ["Our DFT code then relaxed the perfect cell and two of the defect's structures in DD-RSH-CAM, on the same lattice but without dispersion forces. The perfect cell's atoms moved by up to 0.01 Å, which gained 0.02 eV, and the defect's structures were given the same moves beforehand. The valence-band top and the gap of 2.07 eV are DD-RSH-CAM's by our DFT code for the crystal's own cell, whose atoms were relaxed likewise, but on a k-mesh and with its symmetry kept. That hardly changed the gap. DD-RSH-CAM's share of exact exchange falls from 100% at short range to 13% at long range, which is the inverse of the crystal's electronic permittivity, and is half way between at 0.4 Å. Where a band edge is made of d levels whose shell isn't full, DD-RSH-CAM's gap can be far too wide: by 1 to 3 eV in the monoxides from MnO to NiO (Liu et al., 2020, J. Phys.: Condens. Matter 32, 015502). In our tests it is 0.7 eV too wide in TiO₂, whose shell is empty, and in LiCoO₂, whose cobalt has no moment, it is 6.5 eV where HSE06 gives 4.2.", "At each structure's end our DFT code searched for a lower electronic state, with the net spin free. The atoms were held in that search, so it can miss a state that is lower only once they have moved. For the states that count it found none more than 0.03 eV lower.", "With r²SCAN+rVV10, VASP also relaxed the states that are stable or nearly so in a larger supercell, of 108 atoms whose images lie 13.9 Å apart, and corrected them likewise. That changed their energies by −0.16 eV at +1. In that cell they and the perfect crystal were last relaxed with four k-points in place of one, which by itself changed their energies by up to 0.01 eV. DD-RSH-CAM wasn't run in that cell, and its energies at those charges are given the same changes. Any other charge takes the change of the nearest one that was repeated.", "As the Fermi level rises through the gap, the defect's charge goes from +1 to 0. (+1/0) is shallow: no deeper state of its electron was found, and a hydrogen-like model with a calculated band mass of 0.63 free-electron masses binds it by roughly 0.024 eV. No negative state was found to be stable in the gap.", "Counting from the valence-band top, the study from r²SCAN+rVV10's energies, in HSE06's gap of 1.9 eV, has (+1/0) shallow, about 0.024 eV from the conduction-band bottom by a hydrogen-like model.", "At a charge of +1, it has 6 S at 2.76 Å.", "In DD-RSH-CAM some of the charge is in a band at a charge of 0, so that state is left out.", "The defect's own relaxation in DD-RSH-CAM gained 0.02 eV at +1.", "These further numbers aren't settled. A state at a charge of 0 isn't counted, since some of the charge is in a band. If it is counted, then by DD-RSH-CAM's own states, at +1 and 0, (+1/0) lies 0.02 eV inside the conduction band. The energy of so spread an electron depends on the cell. At its one k-point, the perfect crystal's lowest empty level lies 0.25 eV above the conduction-band bottom, and the electron gains up to 0.23 eV by exchange with itself.", "A shallow level's depth isn't the hybrid's own, since the model takes the mass and permittivity that the study in r²SCAN used."]}, "run_times": ["HSE06 single point, with a search for lower states, in our DFT code (54 atoms): 207 s on 8 vCPUs (AMD EPYC).", "HSE06 relaxation, with a search for lower states, in our DFT code, 3 runs (54 to 55 atoms): 173 to 1,243 s each on 8 vCPUs (AMD EPYC, Intel Xeon).", "HSE06 band edges of the host in our DFT code (3 atoms): 7 s on 16 vCPUs (AMD EPYC).", "HSE06 relaxation of the host's own cell in our DFT code (3 atoms): 13 s on 8 vCPUs (Intel Xeon).", "HSE06 band edges of the host in our DFT code (3 atoms): 11 s on 8 vCPUs (AMD EPYC).", "DD-RSH-CAM single point, with a search for lower states, in our DFT code (54 atoms): 289 s on 8 vCPUs (AMD EPYC).", "DD-RSH-CAM relaxation, with a search for lower states, in our DFT code, 3 runs (54 to 55 atoms): 166 to 2,244 s each on 8 vCPUs (AMD EPYC, Intel Xeon).", "DD-RSH-CAM band edges of the host in our DFT code (3 atoms): 7 s on 16 vCPUs (AMD EPYC).", "DD-RSH-CAM relaxation of the host's own cell in our DFT code (3 atoms): 11 s on 8 vCPUs (AMD EPYC).", "DD-RSH-CAM band edges of the host in our DFT code (3 atoms): 16 s on 8 vCPUs (Intel Xeon).", "HSE06 single point of a reference in our DFT code (1 atoms): 9 s on 8 vCPUs (AMD EPYC).", "r²SCAN+rVV10 single point, with a search for lower states, in our DFT code, 2 runs (54 to 55 atoms): 69 to 132 s each on 8 vCPUs (Intel Xeon).", "r²SCAN+rVV10 single point of a reference in our DFT code (1 atoms): 5 s on 8 vCPUs (Intel Xeon)."]}